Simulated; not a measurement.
{"formula": "RbCa2GaO4", "space_group": "Cmcm", "property": "relaxed structure and formation energy", "method": {"name": "r²SCAN", "program": "dft", "known_error": "On oxides and halides in our tests, it missed measured formation enthalpies by 0.07 eV per atom and volumes by 1% on average. Its competing phases and elements may have used any of our builds. Put on one zero, their energies agreed within 0.13 meV per atom in nine of ten, but about one magnetic run in fifty ended in another state."}, "notes": ["A learned potential took the relaxation's first steps, and DFT finished it. No distortion of lower symmetry was looked for, except any that an order of spins or orbitals brings, so the crystal may be unstable against one.", "The hull is built from a list of measured and predicted phases of these elements, in the same method. Most of those were relaxed by a learned potential and then loosely by DFT, which in a few left the potential's cell as it was.", "A label such as O1 counts that element's sites, in the structure's order.", "The formation energy is relative to bcc Rb, fcc Ca, α-Ga and O₂ molecules.", "Our list of phases has no other structure of this formula, so none was compared.", "The gap in r²SCAN is typically 20 to 30% too narrow, by our tests."], "values": {"formation_energy_eV_per_atom": -2.563, "energy_above_hull_meV_per_atom": 53, "cohesive_energy_eV_per_atom": 4.95, "band_gap_eV": 3.52, "gap_is_direct": false, "least_direct_gap_eV": 3.55, "density_g_per_cm3": 4.1, "volume_Å3_per_atom": 15.15, "magnetic_order": "none", "dimensions_of_bonding": 3, "is_polar": false, "nearest_neighbours_Å": {"Ga–O": 1.82, "Ca–O": 2.31, "Rb–O": 2.87}, "neighbours": {"Rb": "8 O (2 at 2.87, 4 at 3.04 and 2 at 3.15 Å)", "Ca": "6 O at 2.31 to 2.57 Å [CaO₆ octahedron, uneven bonds, angles 72 to 108°]", "Ga": "4 O (2 at 1.82 and 2 at 1.93 Å) [GaO₄ tetrahedron, angles 104 to 124°]", "O1": "4 Ca at 2.34 Å and 2 Rb at 3.15 Å", "O2": "2 Ga at 1.93 Å (120° apart), 2 Ca at 2.57 Å and 2 Rb at 2.87 Å", "O3": "1 Ga at 1.82 Å, 3 Ca (1 at 2.31 and 2 at 2.43 Å) and 2 Rb at 3.04 Å"}, "shortest_distances_of_other_pairs_Å": {"Ca–Ga": 3.11, "Ca–Ca": 3.26, "Rb–Ga": 3.29, "Rb–Rb": 3.35, "Ga–Ga": 3.35, "Rb–Ca": 3.78}, "lowest_mixture_of_other_formulas": [{"formula": "CaO", "space_group": "Fm-3m", "share_of_atoms": 0.5, "formation_energy_eV_per_atom": -3.219, "structure_is_from": "the Materials Project"}, {"formula": "RbGaO2", "space_group": "Pbca", "share_of_atoms": 0.5, "formation_energy_eV_per_atom": -2.013, "structure_is_by_analogy": true}], "energy_above_that_mixture_meV_per_atom": 53}, "structure": {"cell": {"a": 3.348, "b": 12.248, "c": 11.821}, "sites": [["Rb", "4c", 0, 0.0899, 0.25], ["Ca", "8f", 0, 0.3711, 0.0342], ["Ga", "4c", 0, 0.8207, 0.25], ["O", "4a", 0, 0, 0], ["O", "4c", 0, 0.3995, 0.25], ["O", "8f", 0, 0.2493, 0.6146]], "relaxed_in": "r²SCAN", "before_relaxation": {"source": "a calculated one from the Alexandria database", "space_group": "Cmcm", "cell": {"a": 3.383, "b": 12.393, "c": 11.97}, "sites": [["Rb", "4c", 0, 0.0879, 0.25], ["Ca", "8f", 0, 0.3711, 0.0343], ["Ga", "4c", 0, 0.8188, 0.25], ["O", "4a", 0, 0, 0], ["O", "4c", 0, 0.3992, 0.25], ["O", "8f", 0, 0.2498, 0.6141]]}}, "notes_on_the_results": {"notes": ["Through its 6 O, Ca shares edges with 5 Ca and 2 Ga, and corners with 3 Ca (Ca–O–Ca 164 to 180°) and 1 Ga. Through its 4 O, Ga shares edges with 4 Ca, and corners with 2 Ca and 2 Ga (Ga–O–Ga 120°). That count leaves out Rb.", "No moments survive from a start with parallel spins.", "The band gap is indirect, from the zone-boundary point k = (0, 1, 0) to Γ. The least direct gap lies at Γ. Here k is in the reciprocal axes of the conventional cell."]}, "run_times": {"relaxation_and_ground_state": ["The learned potential PET-MAD, first guess at the structure, which DFT may not use (16 atoms): 13 s on 4 vCPUs (Intel Xeon).", "r²SCAN single point, 2 runs (16 atoms): 34 s (180 k-points) and 36 s (48 k-points, spin-polarised) on 4 vCPUs (Intel Xeon).", "r²SCAN relaxation (16 atoms, 48 k-points, 5 steps): 32 s on 4 vCPUs (Intel Xeon).", "r²SCAN single point with band energies (16 atoms, 48 k-points, bands at 70 k-points): 15 s on 16 vCPUs (Intel Xeon).", "r²SCAN single point with band energies (16 atoms, 48 k-points, bands at 8 k-points): 21 s on 4 vCPUs (Intel Xeon).", "Together these used 13 vCPU-minutes."]}}